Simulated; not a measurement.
{"formula": "YB", "space_group": "Cmcm", "property": "Bader charges", "method": {"name": "r²SCAN+rVV10, with Bader's analysis of the density", "program": "our DFT code", "known_error": "In our tests on over 100 crystals, our DFT code's and VASP's mean charges of an element differed by 0.01 e in the median, and by about 0.3 e at most, in perchlorates, where our DFT code's match a calculation with all the electrons."}, "notes": ["A Bader charge is not an oxidation state: in a salt it's usually smaller, and in an alloy it also counts how the atoms share the space.", "Our own script averages the atoms' charges, and gives any maximum of the density on a bond between two like atoms of a non-metal or metalloid to those atoms.", "Electrons between the atoms, as in an electride, count as an atom's unless the density has a maximum there."], "structure": {"cell": {"a": 3.553, "b": 12.916, "c": 3.187}, "sites": [["Y", "4c", 0, 0.1254, 0.25], ["B", "4c", 0, 0.477, 0.25]], "relaxed_in": "r²SCAN+rVV10", "starting_structure": "a calculated one from the Alexandria database"}, "values": {"mean_charges_e": {"Y": 1.19, "B": -1.19}, "mean_basin_volumes_Å3": {"Y": 21.2, "B": 15.3}}, "ground_state": {"method": "r²SCAN+rVV10", "program": "our DFT code", "energy_above_hull_meV_per_atom": 28, "magnetic_order": "none"}, "run_times": {"this_property": ["Our DFT code, r²SCAN+rVV10 single point with Bader charges (4 atoms, 3,072 k-points): 6 s on 16 vCPUs (AMD EPYC)."]}}